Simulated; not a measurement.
{"step": "Si–H → bare Si + H on a nearby anion, in a cell of charge +1", "site": "a dangling bond on Si, backed by two N and one O", "place": "0.7 Å into the amorphous Si₃N₄ from interface 2, Si₃N₄ under SiO₂", "stack": "SiO₂ on Si₃N₄", "series": ["H that leaves one passivated site, to end on a nearby anion (at H93, a dangling bond on Si, backed by two N and one O) in a stack of SiO₂ on Si₃N₄, by the charge", "the step X–H → bare X + H on a nearby anion, in a cell of charge +1 (X is the site's own atom), at the dangling bonds in a stack of SiO₂ on Si₃N₄"], "model": "The clean cell has 264 atoms and is 11.3 × 11.3 Å in the plane. It repeats 14 Å of amorphous Si₃N₄ and 12 Å of amorphous SiO₂, with no vacuum. The two glasses are one small, fully bonded network, of about 2.8 g/cm³ in the nitride and 2.3 in the oxide. 7% of the nitride's atoms are H, which its band edges and permittivity leave out. The cell is one of 48 networks that were annealed by switching bonds under a model of springs, with 11 H atoms on chosen sorts of site. The learned potential PET-MAD relaxed the lowest, and r²SCAN chose among eight for a low energy, a clean gap and a usual density. The cell was aged until 47 anneals and pushes with PET-MAD proposed nothing that r²SCAN put 0.01 eV lower. r²SCAN then relaxed its atoms and its period. A real interface has many local structures, and this is only one.", "method": "Plane-wave PAW DFT in our DFT code, with waves that fade out about a cutoff of 510 eV and end at 561, the one k-point (¼, ¼, ¼) and 0.01 eV of Gaussian smearing. A model of springs sketched routes for this step, with its possible partners and the sides from which they meet. A learned potential followed those, and proposed 4 routes. The meta-GGA r²SCAN took a single point at each one's top, and relaxed the ends of each, with all atoms free in a fixed lattice. It ran a climbing-image nudged elastic band of five inner images on 2 of them, and the one with about the lowest top is given, with a preference for the named bonds and for low ends. The screened hybrid HSE06 then relaxed that route's ends and band again. The values in the double range-separated hybrid HISS are single points on HSE06's structures. A charge's periodic images are removed by this study's own solution of Komsa and Pasquarello's model for layered dielectrics. A band edge is the bulk's in the same functional, lined up by the potential in its layer. Every functional's start, top and end were solved with a search for lower electronic states. This is one step at one site of one model, and another mechanism can be lower. The energies have no vibrations, tunnelling or temperature.", "known_errors": "Against 10 measured activation energies of H₂'s reaction with dangling bonds and of the H's loss, with zero-point terms, HSE06 was 0.35 eV off on average (16% of their size). That missed our marks, but beat predicting no change between like cases. The others' mean misses were: HISS 0.36 eV (17%), r²SCAN 0.39 eV (18%). At the Si and Ge of a channel, its barriers counted from H₂ in the gas were on average 0.33 eV too low (21%), and its energies to free an H atom 0.48 eV too high (18%). Some of the measured barriers count from H₂ dissolved in the oxide, which could move that first error by 0.1 eV (6%) either way. Those are all in Si, SiGe, SiC or SiO₂, and no other material's, passivant's or step's energy was checked. This stack's HSE06 barrier for holes from amorphous Si₃N₄ into amorphous SiO₂, as a mean over its interfaces, is 0.28 eV (11%) under one laboratory's measurement. At the nitride's K centre (a dangling bond on Si with three N behind it), HSE06 had the neutral's spin on that Si, as measured, at 6 of 6 sites, and the measured negative U at 2 of 6 sites (with no value at 1). The mean of its two levels was 1.22 eV too low (27% of the gap). This is no independent check. In 162 cases drawn at random, a wider search from another seed found a top over 0.1 eV lower in r²SCAN for 11, by up to 1.05 eV (65% of its barrier). In 124 cases, VASP's r²SCAN barrier on the same structures differed by 0.01 eV on average (0.9%).", "notes": ["In r²SCAN another route's start, with the reactants placed otherwise, lies 0.13 eV under this one's, so the barrier from there is that much higher."], "conventions": "The reaction energy is the end's less the start's. Each is this route's own local minimum, with the reactants or the products side by side, and their lowest form can lie well under it. Atoms keep their numbers in the clean stack, but for added ones and the site's own H, which follow those, and z runs across the layers. Each near atom is given in one periodic image, so a bond may cross the cell's edge. An IAO charge is an atom's charge in our DFT code's intrinsic atomic orbitals. This thin cell's gap is wider than the bulk's, so it can hold a carrier on atoms that it would leave in a thick layer.", "bonds_in_HSE06": {"broken": ["Si92–H265"], "formed": ["N3–H265"]}, "barrier_eV": {"HSE06": 1.67, "HISS": 1.8, "r²SCAN": 1.74}, "reverse_barrier_eV": {"HSE06": 2.43, "HISS": 2.58, "r²SCAN": 2.38}, "reaction_energy_eV": {"HSE06": -0.76, "HISS": -0.79, "r²SCAN": -0.64}, "eV over the neutral passivated site alone and a hole at the valence edge of amorphous Si₃N₄": {"start": {"HSE06": 0.03, "HISS": -0.34, "r²SCAN": 0.44}, "top": {"HSE06": 1.7, "HISS": 1.46, "r²SCAN": 2.18}, "end": {"HSE06": -0.73, "HISS": -1.13, "r²SCAN": -0.2}}, "agreement_of_the_functionals": {"spread_of_the_barrier": "0.13 eV, or 8% of HSE06's barrier", "all_give_the_reaction_energy_one_sign": true}, "paths": {"HSE06": {"distance_along_it_angstrom": [0.0, 0.79, 1.78, 2.82, 3.91, 4.88, 6.03], "uncorrected_energy_eV": [0.0, 0.27, 1.67, 0.28, -0.28, -0.56, -0.72], "lengths_angstrom": {"N3–H265": [3.46, 2.83, 1.53, 1.03, 1.02, 1.01, 1.02], "Si92–H265": [1.46, 1.46, 1.68, 2.69, 3.63, 4.28, 4.64]}}, "r²SCAN": {"distance_along_it_angstrom": [0.0, 0.95, 1.79, 2.8, 3.89, 4.96, 6.05], "uncorrected_energy_eV": [0.0, 0.44, 1.73, 0.42, -0.16, -0.48, -0.61], "lengths_angstrom": {"N3–H265": [3.48, 2.64, 1.54, 1.03, 1.02, 1.02, 1.02], "Si92–H265": [1.46, 1.46, 1.69, 2.68, 3.62, 4.34, 4.65]}}}, "hydrogen's_vibrations_in_r²SCAN": {"moving_atoms_with_all_others_held": ["H265"], "harmonic_modes_per_cm": {"start": [818, 904, 2319], "top": ["1546i", 996, 1419], "end": [339, 1117, 3371]}, "zero_point_energy_to_add_eV": {"barrier": {"H": -0.101, "D": -0.071}, "reverse_barrier": {"H": -0.149, "D": -0.106}, "reaction_energy": {"H": 0.049, "D": 0.034}}}, "rates": {"about": "Estimates as (kT/h) exp(−barrier/kT), with any zero-point term above, and with no entropy or tunnelling. They are for atoms that already lie as at that end, so the supply of a reactant isn't in them. A barrier under 0.15 eV has none, nor has a path with no top between its ends, or an end that is held or that lies over a dip. The isotope ratio is from the harmonic partition functions of the modes above. An error of 0.1 eV is a factor of 18 at 125 °C, and of 6 at 400 °C.", "forward at 125 °C": {"log10_per_second": {"HSE06": -6.9, "HISS": -8.6, "r²SCAN": -7.8}, "spread_in_decades": 1.7, "rate_over_that_with_D_for_every_moving_H": 2.5}, "forward at 400 °C": {"log10_per_second": {"HSE06": 1.4, "HISS": 0.4, "r²SCAN": 0.9}, "spread_in_decades": 1.0, "rate_over_that_with_D_for_every_moving_H": 1.9}, "reverse at 125 °C": {"log10_per_second": {"HSE06": -16.0, "HISS": -17.9, "r²SCAN": -15.3}, "spread_in_decades": 2.6, "rate_over_that_with_D_for_every_moving_H": 4.2}, "reverse at 400 °C": {"log10_per_second": {"HSE06": -3.9, "HISS": -5.1, "r²SCAN": -3.6}, "spread_in_decades": 1.5, "rate_over_that_with_D_for_every_moving_H": 2.5}}, "electrons_in_HSE06": {"gap of amorphous Si₃N₄, eV": 4.44, "start": {"iao_charges": {"H265": -0.12, "Si92": 1.41, "N3": -0.8}, "hirshfeld_spins": {"N3": 0.67, "N76": 0.1}, "localised orbitals over the valence edge of amorphous Si₃N₄": [{"eV": 1.23, "spin": "down", "filling": 0.0, "largest_shares": {"N3": 0.62, "N76": 0.1}}]}, "top": {"iao_charges": {"H265": 0.04, "Si92": 1.41, "N3": -0.9}, "hirshfeld_spins": {"N3": 0.44, "Si92": 0.26}, "localised orbitals over the valence edge of amorphous Si₃N₄": [{"eV": 1.07, "spin": "down", "filling": 0.0, "largest_shares": {"N3": 0.37, "H265": 0.2, "Si92": 0.17}}]}, "end": {"iao_charges": {"H265": 0.34, "Si92": 1.26, "N3": -1.05}, "hirshfeld_spins": {"Si92": 0.62}, "localised orbitals over the valence edge of amorphous Si₃N₄": [{"eV": -0.56, "spin": "up", "filling": 1.0, "largest_shares": {"Si92": 0.49, "O260": 0.09, "N37": 0.09}}, {"eV": 2.6, "spin": "down", "filling": 0.0, "largest_shares": {"Si92": 0.55}}]}}, "ends_in_HSE06": {"start": [{"atom": "H265", "bonds_angstrom": {"Si92": 1.458}}, {"atom": "Si92", "bonds_angstrom": {"H265": 1.458, "O260": 1.618, "N37": 1.68, "O215": 1.835}, "bond_angles_degrees": [99.9, 106.9, 109.4, 112.6, 113.7, 113.8]}, {"atom": "N3", "bonds_angstrom": {"Si172": 1.69, "Si97": 1.711}, "bond_angles_degrees": [134.0]}], "end": [{"atom": "H265", "bonds_angstrom": {"N3": 1.015}}, {"atom": "Si92", "bonds_angstrom": {"O260": 1.625, "N37": 1.687, "O215": 1.868}, "bond_angles_degrees": [106.1, 111.7, 112.9]}, {"atom": "N3", "bonds_angstrom": {"H265": 1.015, "Si172": 1.685, "Si97": 1.728}, "bond_angles_degrees": [112.4, 114.6, 133.1]}]}, "near_atoms_in_HSE06_angstrom": {"start": {"H265": [0.17, 0.36, -0.97], "N3": [-0.48, -0.96, 2.17], "Si92": [0.3, 1.64, -0.28], "Si172": [-1.54, 0.29, 1.72], "O258": [0.78, -1.86, 0.13], "Si97": [1.1, -1.4, 1.69], "N37": [-0.82, 1.72, 0.97], "O260": [1.81, 1.95, 0.23], "N71": [2.33, -0.18, 1.81], "O215": [-0.04, 2.79, -1.67], "Si101": [2.99, 0.83, 0.63], "N12": [-3.07, -0.16, 1.15], "O203": [1.88, 1.32, -2.68], "O224": [-0.49, 1.1, -3.59], "H77": [0.32, 0.79, 3.86], "Si187": [0.66, 2.17, -3.22], "N56": [-2.26, 1.32, 2.97], "N80": [1.69, -2.76, 2.52], "N76": [1.01, 0.08, 4.06], "Si130": [-1.14, 4.06, -1.2], "H81": [0.97, -3.44, 2.73], "O250": [-0.37, 4.69, 0.05]}, "top, those over 0.1 Å from the start": {"H265": [0.0, 0.0, 0.0], "N3": [-0.36, -0.69, 1.32], "Si92": [0.29, 1.65, -0.15], "Si172": [-1.59, 0.41, 1.57], "O258": [1.21, -1.92, -0.13], "Si97": [1.21, -1.38, 1.44], "N37": [-0.93, 1.92, 0.94], "O203": [1.88, 1.3, -2.58], "H77": [0.28, 0.72, 3.79], "N80": [1.61, -2.7, 2.44], "H81": [0.89, -3.39, 2.61]}, "end, those over 0.1 Å from the start": {"H265": [-0.97, -1.65, 2.73], "N3": [-0.55, -1.01, 2.07], "O258": [0.9, -1.82, 0.05], "H77": [0.25, 0.62, 3.77], "N76": [1.04, 0.16, 4.18]}}, "other_routes_in_r²SCAN": ["Its top lies 0.03 eV over the given one's."], "run_times": ["r²SCAN relaxation in our DFT code (264 atoms): 37 s on 16 vCPUs (AMD EPYC).", "r²SCAN single point with a search for lower states in our DFT code, 4 runs (264 atoms): 89 to 191 s each on 16 vCPUs (AMD EPYC).", "sketches of the reaction's routes from a model of springs: 3 s on 2 vCPUs (Intel Xeon).", "searches for saddles and their ends with a learned potential, and not DFT (264 atoms): 64 s on one shared H100.", "r²SCAN single point in our DFT code, 4 runs (264 atoms): 59 to 175 s each on 16 vCPUs (AMD EPYC, AMD EPYC 9755, Intel Xeon 6975P-C).", "r²SCAN relaxation of a reaction's end in our DFT code, 8 runs (264 atoms): 192 to 384 s each on 16 vCPUs (AMD EPYC, Intel Xeon, Intel Xeon 6975P-C, Intel Xeon Platinum 8488C).", "r²SCAN elastic band in our DFT code, 2 runs (264 atoms): 2,031 to 5,123 s each on 16 vCPUs (AMD EPYC, Intel Xeon).", "HSE06 relaxation in our DFT code (264 atoms): 22 s on one H200.", "HSE06 single point with a search for lower states in our DFT code (264 atoms): 29 s on one H200.", "HSE06 relaxation of a reaction's end in our DFT code, 2 runs (264 atoms): 785 to 890 s each on 16 vCPUs (Intel Xeon).", "HSE06 elastic band in our DFT code (264 atoms): 4,205 s on 32 vCPUs (AMD EPYC).", "HSE06 single point with a search for lower states in our DFT code, 3 runs (264 atoms): 31 to 35 s each on one H100.", "HISS single point with a search for lower states in our DFT code, 3 runs (264 atoms): 43 to 49 s each on one H100.", "HISS single point with a search for lower states in our DFT code (264 atoms): 62 s on one H200.", "r²SCAN displacements of hydrogen in our DFT code, 3 runs (264 atoms): 257 to 349 s each on 16 vCPUs (AMD EPYC, Intel Xeon, Intel Xeon 6975P-C)."]}